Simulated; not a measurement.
{"formula": "RbTlAgBr6", "space_group": "C2", "property": "altermagnetism and spin splitting", "method": {"name": "r²SCAN+rVV10", "program": "dft", "known_error": "Its classing of a given order agreed with a second analysis for all 137 antiferromagnets in our tests, so it is as sure as the calculated order and structure."}, "notes": ["In the calculated order, spins are opposed in all of the Ag–Ag pairs at 6.94 Å and in none at 7.21 Å. The real crystal's pattern can be another.", "The values leave out spin–orbit coupling.", "The remaining notes are on the crystal's structure and ground state.", "Without a U, the gap in r²SCAN+rVV10 of a compound with moments on an open d shell can be several times too narrow.", "r²SCAN+rVV10 can choose the wrong magnetic order, or give one to a crystal that really has none."], "values": {"is_altermagnet": false, "largest_spin_moment_within_a_sphere_μB": 0.31}, "structure": {"cell": {"a": 7.6, "b": 11.614, "c": 7.209, "beta": 96.71}, "sites": [["Rb", "2a", 0, 0, 0], ["Tl", "2b", 0, 0.34, 0.5], ["Ag", "2b", 0, 0.69, 0.5], ["Br", "4c", 0.1142, 0.5276, 0.7308], ["Br", "4c", 0.1876, 0.2071, 0.7495], ["Br", "4c", 0.195, 0.8421, 0.6948]], "relaxed_in": "r²SCAN+rVV10", "starting_structure": "a calculated one from the Alexandria database"}, "ground_state": {"method": "r²SCAN+rVV10", "program": "dft", "energy_above_hull_meV_per_atom": 59, "magnetic_order": "antiferromagnetic"}, "notes_on_the_results": {"notes": ["It isn't an altermagnet, since a translation takes one spin's atoms to the other's, which makes the two spins' bands the same at every k-point. None of the orders that were searched is one."]}}